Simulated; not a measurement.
{"formula": "V3W3Al2", "space_group": "Pmm2", "property": "Bader charges", "method": {"name": "r²SCAN, with Bader's analysis of the density", "program": "our DFT code", "known_error": "In our tests on over 100 crystals, our DFT code's and VASP's mean charges of an element differed by 0.01 e in the median, and by about 0.3 e at most, in perchlorates, where our DFT code's match a calculation with all the electrons."}, "notes": ["Sites are numbered by element in the order of the structure's list, and are given only where an element's atoms differ by 0.05 e or more.", "A Bader charge is not an oxidation state: in a salt it's usually smaller, and in an alloy it also counts how the atoms share the space.", "Our own script averages the atoms' charges, and gives any maximum of the density on a bond between two like atoms of a non-metal or metalloid to those atoms.", "Electrons between the atoms, as in an electride, count as an atom's unless the density has a maximum there.", "The values leave out spin–orbit coupling."], "caution": "The crystal's structure or ground state is in some doubt; see the notes after the results.", "structure": {"cell": {"a": 4.802, "b": 4.995, "c": 4.852}, "sites": [["V", "1a", 0, 0, 0], ["V", "2f", 0.2569, 0.5, 0.2538], ["W", "1a", 0, 0, 0.503], ["W", "2h", 0.5, 0.2504, 0.7468], ["Al", "1b", 0, 0.5, 0.7555], ["Al", "1c", 0.5, 0, 0.2437]], "relaxed_in": "r²SCAN", "starting_structure": "a calculated one from the Open Quantum Materials Database"}, "values": {"mean_charges_e": {"V": 0.56, "W": -1.31, "Al": 1.13}, "charges_of_unlike_sites_e": {"V1": 0.65, "V2": 0.51, "W1": -1.36, "W2": -1.28, "Al1": 1.05, "Al2": 1.2}, "mean_basin_volumes_Å3": {"V": 11.8, "W": 21.3, "Al": 8.6}}, "ground_state": {"method": "r²SCAN", "program": "our DFT code", "energy_above_hull_meV_per_atom": 70, "magnetic_order": "ferromagnetic", "kind_of_order_is_decided_in_this_method": false}, "notes_on_the_results": {"notes": ["The remaining notes are on the crystal's structure and ground state.", "Another structure of this formula, one from OQMD in space group R32, lies 23 meV per atom below the crystal.", "The magnetic order is undecided, since the lowest states are too close to rank with confidence. DFT often gives a metal weak moments that the real one lacks, so this one's may not be real."]}, "run_times": {"this_property": ["Our DFT code, r²SCAN single point with Bader charges (8 atoms, 700 k-points, spin-polarised): 53 s on 16 vCPUs (AMD EPYC)."]}}